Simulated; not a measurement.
{"formula": "RuNbO4", "space_group": "I4_1md", "property": "vacancy", "of": {"defect": "O vacancy", "site": ["O", "8b", 0, 0.2008, 0.7389], "charge": 0}, "method": {"name": "r²SCAN supercell, relaxed in a fixed cell", "program": "dft", "known_error": "In 25 pure metals the vacancy's energy was 0.3 eV from the measured one on average and up to 1.1 eV off, and O's in twelve oxides 0.8 eV and up to 1.9; no alloy or metallic compound was checked, and of magnetic compounds only two oxides, whose O vacancies were 0.3 and 0.9 eV too high."}, "notes": ["It is in a ferromagnetic supercell of 72 atoms that repeats every 9.6 Å.", "In the compound the chemical potential of O is at most its element's, and wherever it is lower, the vacancy costs less by as much.", "An element's sites are numbered in the order in which the structure lists them.", "The remaining notes are on the crystal's structure and ground state.", "Without a U, r²SCAN can turn an insulating oxide or halide with moments into a metal.", "r²SCAN can give a metal moments that are too large, or that the real one lacks, and can choose the wrong order."], "caution": "The crystal's structure or ground state is in some doubt; see the notes after the results.", "structure": {"cell": {"a": 6.793, "c": 5.811}, "sites": [["Ru", "4a", 0, 0, 0], ["Nb", "4a", 0, 0, 0.4724], ["O", "8b", 0, 0.2008, 0.7389], ["O", "8b", 0, 0.2126, 0.2523]], "relaxed_in": "r²SCAN", "starting_structure": "a calculated one from the Alexandria database"}, "values": {"formation_energy_with_its_atom_put_in_its_element_eV": 4.31, "the_same_with_no_atom_moved_eV": 5.25, "element_as": "O₂ molecules", "change_of_net_moment_muB": 0.0}, "ground_state": {"method": "r²SCAN", "program": "dft", "energy_above_hull_meV_per_atom": 18, "magnetic_order": "ferromagnetic"}, "notes_on_the_results": {"notes": ["Of the sites that DFT relaxed, the cheapest is O1.", "Relaxing moves the nearest atoms: 2 Nb by 0.10 to 0.30 Å outwards; 1 Ru by 0.06 Å inwards.", "The vacancy is set against the supercell relaxed without it, which lies 0.02 eV under the undistorted crystal. A learned potential (PET-OMat) gave DFT its first guesses. It also pushed the atoms around this vacancy to look for other minima, and the lowest that it reached in that way led DFT to the form that counts. Such a search can miss a still lower one. Also relaxed: O1 from its first guess, 0.11 eV higher (its largest move is Nb's 0.31 Å); O2, 0.38 eV higher (its largest move is Ru's 0.26 Å and its shortest new contact is Ru–Ru at 3.25 Å). Part of that comparison is only on the relaxation's coarser k-points.", "The remaining notes are on the crystal's structure and ground state.", "The ground state leaves out spin–orbit coupling, which is strong on Ru, and can change or remove the moments, and with them the order and any gap."]}, "run_times": {"this_property": ["The learned potential PET-OMat, relaxations of a supercell with a vacancy (71 atoms, 2 defect positions): 1.7 min on 16 vCPUs (AMD EPYC).", "r²SCAN relaxation in a fixed cell, 5 runs (3×3×3 k-mesh, spin-polarised): from 1.9 min (71 atoms, 7 steps) to 4.6 min (71 atoms, 9 steps) on 16 vCPUs, summing to 15 min.", "r²SCAN single point, 2 runs (12 atoms, spin-polarised): 19 s (162 k-points) and 51 s (1,080 k-points) on 4 vCPUs.", "r²SCAN single point, 4 runs (71 atoms, spin-polarised): from 64 s (3×3×3 k-mesh) to 9.1 min (180 k-points) on 16 vCPUs, summing to 18 min.", "r²SCAN single point, 2 runs (spin-polarised): 6 s (71 atoms, 3×3×3 k-mesh) and 19 s (72 atoms, 180 k-points) on one H100 GPU.", "Together these used 9.5 vCPU-hours and 26 s of an H100.", "Its runs, timed or not, include those on the perfect crystal, but not any shared ones behind its element's energy."]}}